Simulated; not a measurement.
{"title": "Infrared bands before and after a step. AsH₃(g) → AsH₂* + H*, at two bonded surface atoms (bare Si and bare Si) on otherwise H-covered Si(110)", "sort": "dissociative adsorption", "process": "epitaxy on Si from the vapour, or its doping, pretreatment or contamination", "equation": "AsH₃(g) → AsH₂* + H*", "surface": "H-covered Si(110): unreconstructed. Each dangling bond bears H, except at the reacting site. The site is two bonded surface atoms (Si and Si), which are bare. What it costs to uncover a site isn't counted. In the equation, * marks a group on the surface.", "molecules": ["arsine"], "series": [{"series": "dissociative adsorption, as the reaction changes (crystal: Si; face: (110); cover of the other sites: H; at two bonded surface atoms (bare Si and bare Si))", "what_changes": "the reaction", "here": "AsH₃(g) → AsH₂* + H*"}, {"series": "dissociative adsorption, as the face changes (reaction: AsH₃(g) → AsH₂* + H*; crystal: Si; cover of the other sites: H)", "what_changes": "the face", "here": "(110), at two bonded surface atoms (bare Si and bare Si)"}, {"series": "dissociative adsorption, as the crystal changes (reaction: AsH₃(g) → AsH₂* + H*; face: (110); cover of the other sites: H; site: two bonded surface atoms)", "what_changes": "the crystal", "here": "Si, at two bonded surface atoms (bare Si and bare Si)"}, {"series": "dissociative adsorption, as the site changes (reaction: AsH₃(g) → AsH₂* + H*; crystal: Si; face: (110); cover of the other sites: H)", "what_changes": "the site", "here": "at two bonded surface atoms (bare Si and bare Si)"}, {"series": "dissociative adsorption, as the site's atoms change (reaction: AsH₃(g) → AsH₂* + H*; crystal: Si; face: (110); cover of the other sites: H; site: two bonded surface atoms)", "what_changes": "the site's atoms", "here": "at two bonded surface atoms (bare Si and bare Si)"}], "method": {"structures": "The slab has 5 atomic layers, and was built at the bulk's r²SCAN+rVV10 lattice constants. Its lowest layer is held, as is the underside's ending of H. The top's reconstruction and cover were chosen, and weren't tested against others. A learned potential (or in a few steps a rule) proposed the step's product, and r²SCAN+rVV10 in our DFT code relaxed it and the surface before the step. Lower forms may exist. The periodic cell is 11.53 by 10.87 Å at 90°, with about 10 Å of vacuum along z. For this record each method relaxed all but the 24 held atoms again, in that same cell, by our quasi-Newton optimiser on VASP's forces, to 0.015 eV/Å unless a doubt says otherwise.", "dft": "Plane-wave PAW DFT in VASP 6.6.1, with a cutoff of 520 eV, a 2×2 mesh of k-points shifted from Γ by 0.5 and 0.5 of a step, Gaussian smearing of 0.02 eV, a dipole correction, and no spin unless a note says so. A value is r²SCAN+rVV10's unless it names another method.", "vibrations": "Each method's force constants are from central differences of its forces, at ±0.03 Å, or ±0.015 Å for an H on C, N, O, F or another H. Only the atoms whose positions are listed move: the added and the reacting groups, some other groups whose bond to H the step stretches, shortens or turns, and some of the atoms that hold them. The others are held in place, and atoms that a translation of the slab relates share their constants.", "bands": "A band gathers nearby modes with one assignment, and gives their summed intensity and their mean wavenumber, weighted by the intensities of r²SCAN+rVV10's modes. Another method's modes, and those with every moving H replaced by D, are matched by overlap, and left out where that is poor. Modes under 300 cm⁻¹ aren't given, nor the slab's own, nor most that are dark because like groups move out of phase. A band's coupling is the kinetic energy that the held neighbours would have as free masses, as a share of its own. It's stated from 4%, where the band is less sure, and the band is left out from 8%, or from 30% for a ligand's own motion. Some that are given still lie among the slab's own phonons, and would mix with them.", "assignments": "Our code makes the assignments, by each bond's share of the potential energy and the bends' kinetic energies. Shares are rough for bends, and for bonds in a ring or a bridge, so a name with a share under half is unsure too. “On” lists a group's bonded neighbours, and a dash says nothing of a bond's order. Symmetric and antisymmetric compare a bridge's bonds to like atoms, and otherwise the like bonds of the atom that is named first. A force constant is the Cartesian one between the bond's two atoms, along the bond, and not a valence one.", "intensities": "An intensity is the usual double-harmonic one, per mole of cells, for only the named directions of the field. The normal one is from the slope of the whole cell's dipole, so it includes the slab's screening, and is that for a field in the vacuum. That slope is found from the forces in fields of ±0.1 V/Å. The in-plane one sums both directions, from PBEsol's Born charges by perturbation theory, with no dipole correction. These are rough on so few k-points, and what their sum misses zero by is taken off the slab's own heavy atoms. ", "anharmonicity": "“With anharmonicity” is an estimate for stretches of H, which takes each bond as a Morse oscillator whose exponent is from DFT's forces at ±0.06 Å, with one exponent for all of a carbon's H. It's rough for hydrogen-bonded groups."}, "known_errors": ["Against 31 measured bands of groups on semiconductors, r²SCAN+rVV10's wavenumbers (with anharmonicity for stretches of H, and otherwise harmonic) are a median 0.6% off, or 12 cm⁻¹, with 12 too high. 30 are within 6%, and the worst is 7% off. Of 23 differences of 20 cm⁻¹ or more between like bands, 23 have the right sign, and their median error is 30%. That passed our marks, which were a median of 2.5%, nine in ten within 6%, four signs in five, and differences to 50%.", "Intensities weren't checked on surfaces. In 21 measured bands of 8 small gases, r²SCAN+rVV10's are a median 18% off, and lie between 0.7 and 1.6 times the measured ones, which are themselves unsure by 10 to 20%.", "On 10 structures, letting one more shell of atoms move moved the bands above 1200 cm⁻¹ by a median of under 0.1% (at most 0.9%), and moved or split the lower ones by a median 0.7% (at most 7.4%). The former's intensities of over 10 km/mol changed by a median of under 1% (at most 87%).", "On 10 structures, a cutoff of 800 eV with finer grids (or on a metal a finer k-mesh and semicore shells) moved the bands above 1200 cm⁻¹ by a median 0.4% (at most 0.9%), and moved or split the lower ones by a median 0.2% (at most 2.1%). The former's intensities of over 10 km/mol changed by a median 3% (at most 25%).", "Wavenumbers are unscaled, and are for this one structure at rest, with its periodic images moving in phase. Overtones, Fermi resonances, line widths, temperature, other conformers and sites, and coupling to groups that are held are all left out."], "before_the_step": {"moving_atoms": "Si₂H₂", "modes_given": "6 of 12", "bands": [{"assignment": "Si–H stretch of SiH on three Si", "at": "Si8 Si9", "modes": 2, "harmonic_per_cm": {"r²SCAN+rVV10": 2141, "rev-vdW-DF2": 2066, "PBEsol": 2081}, "with_anharmonicity_per_cm": 2060, "harmonic_with_D_per_cm": 1539, "bond_Å": {"r²SCAN+rVV10": 1.496, "rev-vdW-DF2": 1.509, "PBEsol": 1.509}, "force_constant_eV_per_Å2": 15.7}, {"assignment": "bend of SiH on three Si", "at": "Si8 Si9", "modes": 4, "harmonic_per_cm": {"r²SCAN+rVV10": 626, "rev-vdW-DF2": 603, "PBEsol": 590}, "range_per_cm": [617, 636], "harmonic_with_D_per_cm": 468}], "agreement": "rev-vdW-DF2's wavenumbers lie a mean 3.6% below r²SCAN+rVV10's. PBEsol's wavenumbers lie a mean 4.3% below r²SCAN+rVV10's.", "positions_Å": "Si8 3.84 6.81 13.62; Si9 7.69 6.80 13.62; H78 3.86 5.91 14.82; H79 7.69 5.91 14.83"}, "after_the_step": {"moving_atoms": "Si₄AsH₅", "modes_given": "14 of 30", "bands": [{"assignment": "As–H stretch of AsH₂ on Si", "at": "As83", "modes": 1, "harmonic_per_cm": {"r²SCAN+rVV10": 2206, "rev-vdW-DF2": 2122, "PBEsol": 2120}, "with_anharmonicity_per_cm": 2130, "harmonic_with_D_per_cm": 1572, "normal_intensity_km_per_mol": {"r²SCAN+rVV10": 0.0, "rev-vdW-DF2": 0.1, "PBEsol": 0.1}, "in_plane_intensity_km_per_mol": {"PBEsol": 20}, "bond_Å": {"r²SCAN+rVV10": 1.515, "rev-vdW-DF2": 1.53, "PBEsol": 1.529}, "force_constant_eV_per_Å2": 17.1}, {"assignment": "symmetric As–H stretch of AsH₂ on Si", "at": "As83", "share_percent": 55, "mixed_with": "Si–H stretch of SiH on three Si (45%)", "modes": 1, "harmonic_per_cm": {"r²SCAN+rVV10": 2165, "rev-vdW-DF2": 2078, "PBEsol": 2091}, "with_anharmonicity_per_cm": 2087, "harmonic_with_D_per_cm": 1543, "normal_intensity_km_per_mol": {"r²SCAN+rVV10": 3.0, "rev-vdW-DF2": 0.0, "PBEsol": 3.4}, "in_plane_intensity_km_per_mol": {"PBEsol": 160}, "bond_Å": {"r²SCAN+rVV10": 1.52, "rev-vdW-DF2": 1.535, "PBEsol": 1.533}, "force_constant_eV_per_Å2": 16.7}, {"assignment": "Si–H stretch of SiH on three Si", "at": "Si2 Si8 Si9", "mixed_with": "As–H stretch of AsH₂ on Si (15%)", "modes": 3, "harmonic_per_cm": {"r²SCAN+rVV10": 2158, "rev-vdW-DF2": 2082, "PBEsol": 2085}, "range_per_cm": [2140, 2173], "with_anharmonicity_per_cm": 2079, "harmonic_with_D_per_cm": 1550, "bond_Å": {"r²SCAN+rVV10": 1.493, "rev-vdW-DF2": 1.506, "PBEsol": 1.508}, "force_constant_eV_per_Å2": 15.9}, {"assignment": "scissor of AsH₂ on Si", "at": "As83", "modes": 1, "harmonic_per_cm": {"r²SCAN+rVV10": 972, "rev-vdW-DF2": 941, "PBEsol": 917}, "harmonic_with_D_per_cm": 692, "normal_intensity_km_per_mol": {"r²SCAN+rVV10": 0.1, "rev-vdW-DF2": 0.0, "PBEsol": 0.0}}, {"assignment": "bend of SiH on three Si", "at": "Si2 Si8 Si9", "modes": 6, "harmonic_per_cm": {"r²SCAN+rVV10": 632, "rev-vdW-DF2": 609, "PBEsol": 591}, "range_per_cm": [610, 654], "harmonic_with_D_per_cm": 473}, {"assignment": "rock of AsH₂ on Si", "at": "As83", "share_percent": 63, "mixed_with": "bend of SiH on three Si (25%)", "modes": 1, "harmonic_per_cm": {"r²SCAN+rVV10": 625, "rev-vdW-DF2": 604, "PBEsol": 597}, "harmonic_with_D_per_cm": 469, "normal_intensity_km_per_mol": {"r²SCAN+rVV10": 0.0, "rev-vdW-DF2": 0.3, "PBEsol": 0.0}}, {"assignment": "wag of AsH₂ on Si", "at": "As83", "share_percent": 79, "modes": 1, "harmonic_per_cm": {"r²SCAN+rVV10": 579, "rev-vdW-DF2": 561, "PBEsol": 554}}], "strongest_left_out_for_their_coupling": ["Si–As stretch of AsH₂ on Si"], "agreement": "rev-vdW-DF2's wavenumbers lie a mean 3.5% below r²SCAN+rVV10's, and it agrees on the order of 4 of 4 pairs of bands 20 to 200 cm⁻¹ apart. PBEsol's wavenumbers lie a mean 4.5% below r²SCAN+rVV10's, and it agrees on the order of 4 of 4 pairs of bands 20 to 200 cm⁻¹ apart.", "positions_Å": "Si2 3.84 1.34 13.60; Si5 5.76 2.67 13.66; Si8 3.83 6.83 13.62; Si9 7.72 6.84 13.62; H78 3.77 5.98 14.85; H79 7.79 5.99 14.84; As83 5.74 3.55 15.89; H84 3.83 0.47 14.83; H85 6.03 4.98 15.50; H86 4.24 3.80 15.86"}, "difference_spectrum": {"about": "r²SCAN+rVV10's harmonic spectrum of the moving groups alone, after the step less before, for a field along the normal, with Gaussian lines 20 cm⁻¹ wide at half height. These are its largest peaks above 1040 cm⁻¹ that come from the bands given, each as the km/mol of one line of the same height. A band that only shifts makes a loss beside a gain, though one of the two can be too low or too weak to be listed. Gases aren't included. Nor are any groups that were held, whose intensities can change by as much or more, as an adsorbate screens or turns them.", "peaks": [{"per_cm": 2165, "mostly": "Si–H stretch of SiH on three Si"}, {"per_cm": 2140, "mostly": "Si–H stretch of SiH on three Si"}], "held_groups": "By PBEsol's forces in fields of ±0.1 V/Å, and with each bond as a local mode, the held bonds' stretches' summed normal intensity goes from 57 to 49 km/mol for 8 Si–H."}, "run_times": ["r²SCAN+rVV10 relaxation in VASP, after a rough warm-up in PBEsol, 2 runs (82 to 86 atoms): 304 to 321 s each on 32 vCPUs (AMD EPYC, Intel Xeon).", "r²SCAN+rVV10 force constants and dipole derivatives by finite differences in VASP, after a rough warm-up in PBEsol, 4 runs (82 to 86 atoms): 2,653 to 4,076 s each on 32 vCPUs (AMD EPYC, Intel Xeon).", "r²SCAN+rVV10 forces in two fields along the normal in VASP, after a rough warm-up in PBEsol, 2 runs (82 to 86 atoms): 356 to 574 s each on 32 vCPUs (AMD EPYC).", "rev-vdW-DF2 relaxation in VASP, after a rough warm-up in PBEsol, 2 runs (82 to 86 atoms): 635 to 1,021 s each on 16 vCPUs (AMD EPYC).", "rev-vdW-DF2 force constants and dipole derivatives by finite differences in VASP, after a rough warm-up in PBEsol, 3 runs (82 to 86 atoms): 2,719 to 5,245 s each on 16 vCPUs (AMD EPYC).", "rev-vdW-DF2 forces in two fields along the normal in VASP, after a rough warm-up in PBEsol, 2 runs (82 to 86 atoms): 441 to 480 s each on 16 vCPUs (AMD EPYC).", "PBEsol relaxation in VASP, after a rough warm-up in PBEsol, 2 runs (82 to 86 atoms): 251 to 325 s each on 16 vCPUs (AMD EPYC, Intel Xeon).", "PBEsol force constants and dipole derivatives by finite differences in VASP, after a rough warm-up in PBEsol, 3 runs (82 to 86 atoms): 1,109 to 3,000 s each on 16 vCPUs (AMD EPYC, Intel Xeon).", "PBEsol Born charges by perturbation theory in VASP, after a rough warm-up in PBEsol, 2 runs (82 to 86 atoms): 1,225 to 1,386 s each on 16 vCPUs (AMD EPYC).", "PBEsol forces in two fields along the normal in VASP, after a rough warm-up in PBEsol, 2 runs (82 to 86 atoms): 242 to 377 s each on 16 vCPUs (AMD EPYC)."]}